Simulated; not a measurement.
{"formula": "Sr8N4S", "space_group": "F-43m", "property": "lattice thermal conductivity", "of": {"temperature_K": 300}, "method": {"name": "the phonons' Boltzmann equation with three-phonon, four-phonon and isotope scattering, and wave-like tunnelling between branches, on forces from r²SCAN+rVV10", "program": "The DFT code, phono3py 4.13 and FourPhonon 1.3, with our own scripts for the force constants", "known_error": "In our test of r²SCAN near 300 K on 7 crystals with such strongly damped phonons, it was typically a factor of 1.4 from the measured value, and mostly too low."}, "notes": ["The crystal is taken as perfectly ordered, and any mixing of its elements on one kind of site, as in a solid solution, would usually lower the conductivity, and greatly if their masses differ widely.", "The conductivity is a mean over directions, for the perfect lattice as it is at 0 K, whether or not that survives to this temperature.", "The force constants were fitted to the forces in 60 randomly displaced supercells, with Born charges found by perturbation theory with r²SCAN.", "The strongest bonds set the cubic forces' share, which says little of a loosely held atom.", "The carriers' medians are weighted by the heat that each mode carries, and that of the free path needn't be the product of the other two. These medians follow whichever modes still carry the heat, so more scattering can raise them.", "Branches are counted from the lowest at each wavevector.", "The phonons' mesh has 729 wavevectors, and a listed mode's share of the heat is that of all its equivalent wavevectors together. The modes nearest Γ also stand for the longer waves that the mesh misses, so their shares, and those of the lowest frequencies, depend on the mesh.", "Tunnelling between branches is in the conductivity, and is left out of the shares of the heat and of the medians.", "An element's sites are numbered in the order in which the structure lists them.", "Wavevectors q are in the reciprocal axes of the conventional cell."], "caution": "Some of these results are doubtful; see the notes after them.", "structure": {"cell": {"a": 11.255}, "sites": [["Sr", "16e", 0.1434, 0.1434, 0.1434], ["Sr", "16e", 0.6088, 0.6088, 0.6088], ["N", "16e", 0.3766, 0.3766, 0.3766], ["S", "4a", 0, 0, 0]], "relaxed_in": "r²SCAN+rVV10", "starting_structure": "a calculated one from the Alexandria database"}, "values": {"conductivity_W_per_m_K": 2.2, "isotopically_pure_conductivity_W_per_m_K": 2.2, "conductivity_in_100_nm_grains_W_per_m_K": 1.7, "frequency_below_which_heat_is_carried_in_100_nm_grains_cm-1": {"50%": 43, "90%": 138}, "percent_of_heat_by_the_lowest_three_branches_in_100_nm_grains": 74, "lattice_thermal_diffusivity_mm2_per_s": 1.6, "isochoric_heat_capacity_MJ_per_m3_K": 1.4, "heat_carriers": {"median_free_path_nm": 25, "median_speed_km_per_s": 2.4, "median_lifetime_ps": 11, "percent_of_heat_capacity_that_carries_half_the_heat": 1.2}, "frequency_below_which_heat_is_carried_cm-1": {"50%": 37, "90%": 119}, "percent_of_heat_by_frequency_cm-1": {"0 to 20": 14, "20 to 40": 40, "40 to 60": 24, "60 to 80": 4, "80 to 100": 5, "100 to 120": 3, "120 to 140": 2, "140 to 160": 2, "over 160": 5}, "percent_of_heat_by_branch": {"1": 22, "2": 30, "3": 28, "4": 1, "5": 2, "6": 2, "7 to 39": 15}, "modes_that_carry_the_most_heat": [{"branch": 3, "at": "q = (1/9, 1/9, 1/9)", "equivalent_wavevectors": 8, "frequency_cm-1": 25, "speed_km_per_s": 4.4, "lifetime_ps": 34, "percent_of_heat": 7.8}, {"branch": 3, "at": "q = (1/3, 1/9, 1/9)", "equivalent_wavevectors": 24, "frequency_cm-1": 43, "speed_km_per_s": 3.8, "lifetime_ps": 13, "percent_of_heat": 4.9}, {"branch": 1, "at": "q = (1/3, 1/9, 1/9)", "equivalent_wavevectors": 24, "frequency_cm-1": 20, "speed_km_per_s": 2.5, "lifetime_ps": 28, "percent_of_heat": 4.4}, {"branch": 3, "at": "q = (2/9, 0, 0)", "equivalent_wavevectors": 6, "frequency_cm-1": 24, "speed_km_per_s": 3.6, "lifetime_ps": 38, "percent_of_heat": 4.1}, {"branch": 3, "at": "q = (2/9, 2/9, 0)", "equivalent_wavevectors": 12, "frequency_cm-1": 38, "speed_km_per_s": 3.7, "lifetime_ps": 15, "percent_of_heat": 3.0}, {"branch": 2, "at": "q = (1/3, 1/3, 1/9)", "equivalent_wavevectors": 24, "frequency_cm-1": 31, "speed_km_per_s": 2.9, "lifetime_ps": 14, "percent_of_heat": 2.6}, {"branch": 2, "at": "q = (2/9, 2/9, 0)", "equivalent_wavevectors": 12, "frequency_cm-1": 23, "speed_km_per_s": 2.5, "lifetime_ps": 30, "percent_of_heat": 2.5}, {"branch": 2, "at": "q = (5/9, 1/3, 1/9)", "equivalent_wavevectors": 48, "frequency_cm-1": 42, "speed_km_per_s": 2.5, "lifetime_ps": 8.9, "percent_of_heat": 2.5}], "heat_capacity_weighted_anharmonic_linewidth_percent_of_frequency": 4.8, "cubic_forces_at_classical_thermal_displacements_percent_of_harmonic": 21, "four_phonon_percent_of_heat_carrying_phonons_scattering": 5, "tunnelling_percent_of_conductivity": 13}, "ground_state": {"method": "r²SCAN+rVV10", "program": "dft", "energy_above_hull_meV_per_atom": 70, "magnetic_order": "none"}, "notes_on_the_results": {"notes": ["The conductivity would be 4% higher without four-phonon scattering, and 2% lower in the relaxation-time approximation.", "Our own correction for the longest sound waves, which phono3py's mesh samples poorly, gives 9% of the conductivity.", "The grains' walls are taken to scatter every phonon. The conductivity in grains includes 0.27 W/(m K) of tunnelling, which was calculated again with the walls' scattering added to the modes' widths.", "Tunnelling isn't calculated again for the mean values without four-phonon scattering and with one isotope of each element, but is held at 0.30 W/(m K).", "By the fitted force constants, the lowest optical mode at Γ is 83 cm⁻¹, with 72% of its kinetic energy on Sr (53% on Sr1 and 19% on Sr2) and 27% on S; and the lowest mode of the waves that double the cell, at L, is 30 cm⁻¹, moving the atoms mostly across the wavevector, with 87% of its kinetic energy on Sr (51% on Sr1 and 37% on Sr2). Under 40 cm⁻¹ the fit can be off by tens of cm⁻¹, and can hide a weak instability. A mode can be low because its atoms are heavy, so these shares needn't show which atom is held most loosely.", "At 300 K its phonons are strongly damped. Heat then also shifts their frequencies, which is left out, and can change the value by a third or more.", "A separate calculation of its harmonic spectrum, by frozen waves, found no imaginary mode at its own wavevectors.", "The remaining notes are on the crystal's structure and ground state.", "At its size, the gap in r²SCAN+rVV10 is typically 20 to 40% too narrow, by our tests, and can be under half the real one."]}, "run_times": {"this_property": ["Drawing of randomly displaced supercells: 1 s on 4 vCPUs (AMD EPYC).", "r²SCAN+rVV10 single point, 10 runs (39 atoms, 4 k-points): 18 to 23 s each on 4 vCPUs (AMD EPYC), summing to 3.3 min.", "r²SCAN+rVV10 single point, 54 runs: from 7 s (52 atoms, 4 k-points) to 35 s (65 atoms, 12 k-points) on 16 vCPUs, summing to 14 min.", "r²SCAN DFPT permittivity and Born charges with their ground state (13 atoms, 4×4×4 k-mesh, 6×6×6 k-mesh for the density and further k-points of its own for the field's response): 29 s on 16 vCPUs (AMD EPYC).", "phono3py and FourPhonon, phonon Boltzmann transport with three-phonon scattering and randomly sampled four-phonon processes, after a fit of force constants to given forces (13 atoms, 729 three-phonon q-points): 3.3 min on 16 vCPUs (AMD EPYC).", "Together these used 4.9 vCPU-hours."]}}